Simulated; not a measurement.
{"formula": "LiSn", "space_group": "I4_1/amd", "property": "electron–phonon coupling and superconductivity", "method": {"name": "Harmonic phonons and their coupling to the electrons by linear response in r²SCAN, without spin–orbit coupling, and then the isotropic Eliashberg equations, with an assumed μ* of 0.13, the conventional value (arXiv:cond-mat/9604124), which we take at the phonons' root mean square energy", "program": "dft", "known_error": "In our tests on 39 superconductors it gave 0.3 to 5.5 times the measured transition temperature, and typically 1.3 times, on 20 its λ was typically 1.5 times the value inferred from experiment, and a few metals that hardly superconduct, or don't, got transitions of up to 12 K."}, "notes": ["The mesh of phonons stands for a supercell 13 Å wide. The electrons' smearing of 0.4 eV, with which the phonons were calculated, can hide a weak charge-density wave. For the sums over the Fermi surface, the phonons and their coupling were interpolated onto a much denser mesh.", "Our own script gets the gap at 0 K, which is Δ and not 2Δ, from the isotropic transition by Mitrović's fit, the coherence length from that gap, and the penetration depth from λ and the plasma energy, as means over directions for a crystal without defects."], "caution": "Some of these results are doubtful; see the notes after them.", "values": {"electron_phonon_coupling_lambda": 0.45, "lambda_by_the_element_that_moves": {"Li": 0.1, "Sn": 0.35}, "three_lowest_branches_share_of_lambda_percent": 13, "most_strongly_coupled_share_of_the_zone_that_gives_half_of_lambda_percent": 40, "superconducting_temperature_K": 0.45, "superconducting_temperature_at_other_mu_star_K": {"0.10": 0.87, "0.16": 0.19}, "superconducting_temperature_anisotropic_K": 0.47, "superconducting_temperature_by_mcmillans_formula_K": 0.53, "superconducting_temperature_by_allen_and_dynes_formula_K": 0.54, "superconducting_gap_meV": 0.068, "london_penetration_depth_nm": 49, "coherence_length_nm": 1900, "sommerfeld_coefficient_with_phonon_enhancement_mJ_per_K2_per_mol_of_formula_units": 1.6, "states_of_both_spins_at_fermi_level_per_eV_per_atom": 0.23, "plasma_energy_eV": 4.9, "root_mean_square_fermi_speed_1e6_m_per_s": 0.91, "coupling_weighted_logarithmic_mean_phonon_energy_meV": 11, "coupling_weighted_root_mean_square_phonon_energy_meV": 16, "lambda_times_mean_square_phonon_energy_meV2": 120, "phonon_energy_below_which_half_of_lambda_lies_meV": 9.4, "highest_phonon_energy_meV": 36}, "structure": {"origin_choice": 2, "cell": {"a": 4.436, "c": 25.726}, "sites": [["Li", "4a", 0, 0.75, 0.125], ["Li", "8e", 0, 0.25, 0.0374], ["Sn", "4b", 0, 0.25, 0.375], ["Sn", "8e", 0, 0.25, 0.204]], "relaxed_in": "r²SCAN", "starting_structure": "a calculated one from the Materials Project"}, "ground_state": {"method": "r²SCAN", "program": "dft", "energy_above_hull_meV_per_atom": 0, "magnetic_order": "none"}, "notes_on_the_results": {"notes": ["The anisotropic transition temperature is from equations that let the gap vary over the Fermi surface, and follow the density of states away from the Fermi level. At a quarter of that temperature, the middle 90% of the states at the Fermi level have gaps of 0.056 to 0.082 meV, a spread of 38% of their mean. With a transition under 1 K, that spread is unsure, and isn't among the values.", "With an eighth of the points on the mesh for the Fermi surface, λ comes out 1% lower, and the transition within 0.1 K. The full mesh's density of states is within 3% of the converged one. The phonons' own mesh wasn't refined. The phonons were calculated directly at none of the wavevectors that would double the primitive cell, so an instability there could be missed."]}, "run_times": {"this_property": ["r²SCAN single point, 2 runs (12 atoms): 8 s (49 k-points) and 24 s (400 k-points) on 4 vCPUs (Intel Xeon).", "r²SCAN relaxation (12 atoms, 144 k-points, 5 steps): 6 s on 16 vCPUs (Intel Xeon).", "r²SCAN DFPT electron–phonon coupling with its ground state, Boltzmann resistivity and Eliashberg equations (12 atoms, 243 k-points, 9-point q-mesh, 1,944-point fine k- and q-mesh): 17 min on 60 vCPUs (Intel Xeon).", "Together these used 17 vCPU-hours."]}}